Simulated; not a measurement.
{"formula": "K3GdP2", "space_group": "Ibam", "property": "electric field gradients and quadrupole couplings", "method": {"name": "r²SCAN+rVV10", "program": "dft", "known_error": "In our tests on 74 crystals, none a known magnet or with a U, 83 quadrupole couplings lay typically 10% from the measured ones, but small ones can be far off, and in four salts with nearly degenerate d orbitals Fe's Mössbauer splittings were mostly 1.6 to 3 times too large."}, "notes": ["The gradients are for atoms at rest. Vzz is the tensor's principal value of largest size. A coupling is the size of eQVzz/h, for the isotope's tabulated quadrupole moment Q (Stone, IAEA, INDC(NDS)-0833, 2021). A site's number counts its element's sites in the structure's order.", "Spin–orbit coupling is left out, which can move the gradients at and beside Gd. In our tests it moved some heavy elements' by next to nothing, and Bi's in Bi₂Se₃ by over half.", "The gradient at Gd is less sure than the known error says: in our tests on three metals, Gd's was 0.4 to 1.6 times the measured one.", "The gradients are those of the magnetic state, whose order, uneven filling of the orbitals or slight distortion can give a site a gradient or an asymmetry that the structure's symmetry forbids. Where it makes a site's atoms differ, the largest is given. An NQR line leaves out the hyperfine field of that order, which would split it.", "The remaining notes are on the crystal's structure and ground state.", "The gap in r²SCAN+rVV10 is typically 20 to 30% too narrow, by our tests.", "r²SCAN+rVV10 can choose the wrong magnetic order, or give one to a crystal that really has none."], "caution": "The crystal's structure or ground state is in some doubt; see the notes after the results.", "structure": {"cell": {"a": 7.742, "b": 14.922, "c": 7.138}, "sites": [["K", "4a", 0, 0, 0.25], ["K", "8j", 0.2101, 0.3071, 0], ["Gd", "4b", 0.5, 0, 0.25], ["P", "8j", 0.1958, 0.5987, 0]], "relaxed_in": "r²SCAN+rVV10", "starting_structure": "a calculated one from the Open Quantum Materials Database"}, "values": {"sites": {"K1": {"Vzz_1e21_V_per_m2": -2.95, "asymmetry": 0.02, "Vzz_axis": "along a", "isotope": "39K", "quadrupole_coupling_size_MHz": 4.3, "highest_NQR_line_MHz": 2.15}, "K2": {"Vzz_1e21_V_per_m2": -2.53, "asymmetry": 0.48, "Vzz_axis": "at 20° to its shortest bond (to P)", "isotope": "39K", "quadrupole_coupling_size_MHz": 3.68, "highest_NQR_line_MHz": 1.91}, "Gd": {"Vzz_1e21_V_per_m2": -13.6, "asymmetry": 0.15, "isotope": "155Gd", "quadrupole_coupling_size_MHz": 417, "highest_NQR_line_MHz": 209}, "P": {"Vzz_1e21_V_per_m2": 2.64, "asymmetry": 0.19}}}, "ground_state": {"method": "r²SCAN+rVV10", "program": "dft", "energy_above_hull_meV_per_atom": 57, "magnetic_order": "ferromagnetic", "kind_of_order_is_decided_in_this_method": false}, "notes_on_the_results": {"notes": ["The remaining notes are on the crystal's structure and ground state.", "The magnetic order is undecided, since the lowest states are too close to rank with confidence.", "The gap depends on the order: in r²SCAN+rVV10 and on the same k-points, another state, with opposed spins and no net moment, has a gap that is 0.05 eV wider."]}, "run_times": {"this_property": ["r²SCAN+rVV10 single point with electric field gradients (12 atoms, 128 k-points, spin-polarised): 47 s on 16 vCPUs (Intel Xeon)."]}}